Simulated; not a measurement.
{"formula": "Sc3Mg2In3", "space_group": "Immm", "property": "electric field gradients and quadrupole couplings", "method": {"name": "r²SCAN", "program": "dft", "known_error": "In our tests on 74 crystals, none a known magnet or with a U, 83 quadrupole couplings lay typically 10% from the measured ones, but small ones can be far off, and in four salts with nearly degenerate d orbitals Fe's Mössbauer splittings were mostly 1.6 to 3 times too large."}, "notes": ["The gradients are for atoms at rest. Vzz is the tensor's principal value of largest size. A coupling is the size of eQVzz/h, for the isotope's tabulated quadrupole moment Q (Stone, IAEA, INDC(NDS)-0833, 2021). A site's number counts its element's sites in the structure's order.", "Spin–orbit coupling is left out, which can move the gradients at and beside In. In our tests it moved some heavy elements' by next to nothing, and Bi's in Bi₂Se₃ by over half.", "The gradients are those of the magnetic state, whose order, uneven filling of the orbitals or slight distortion can give a site a gradient or an asymmetry that the structure's symmetry forbids. Where it makes a site's atoms differ, the largest is given. An NQR line leaves out the hyperfine field of that order, which would split it.", "The remaining notes are on the crystal's structure and ground state.", "r²SCAN can give a metal moments that are too large, or that the real one lacks, and can choose the wrong order."], "caution": "Some of these results are doubtful; see the notes after them.", "structure": {"cell": {"a": 4.403, "b": 4.553, "c": 17.92}, "sites": [["Sc", "2a", 0, 0, 0], ["Sc", "4j", 0.5, 0, 0.3801], ["Mg", "4i", 0, 0, 0.2481], ["In", "2c", 0.5, 0.5, 0], ["In", "4j", 0.5, 0, 0.1329]], "relaxed_in": "r²SCAN", "starting_structure": "a calculated one from the Alexandria database"}, "values": {"sites": {"Sc1": {"Vzz_1e21_V_per_m2": 2.01, "asymmetry": 0.96, "isotope": "45Sc", "quadrupole_coupling_size_MHz": 10.7, "highest_NQR_line_MHz": 2.07}, "Sc2": {"Vzz_1e21_V_per_m2": -0.52, "asymmetry": 0.59, "isotope": "45Sc", "quadrupole_coupling_size_MHz": 2.78, "highest_NQR_line_MHz": 0.575}, "Mg": {"Vzz_1e21_V_per_m2": -0.3, "asymmetry": 0.41, "isotope": "25Mg", "quadrupole_coupling_size_MHz": 1.43, "highest_NQR_line_MHz": 0.417}, "In1": {"Vzz_1e21_V_per_m2": -19.4, "asymmetry": 0.03, "Vzz_axis": "along a", "isotope": "115In", "quadrupole_coupling_size_MHz": 363, "highest_NQR_line_MHz": 60.4}, "In2": {"Vzz_1e21_V_per_m2": 11.3, "asymmetry": 0.71, "Vzz_axis": "along c", "isotope": "115In", "quadrupole_coupling_size_MHz": 210, "highest_NQR_line_MHz": 33.5}}}, "ground_state": {"method": "r²SCAN", "program": "dft", "energy_above_hull_meV_per_atom": 84, "magnetic_order": "antiferromagnetic"}, "notes_on_the_results": {"notes": ["By Löwdin's projections, In1's p orbital along the axis of Vzz holds 1.05 electrons, and the two across it 0.73 each on average; In2's p orbital along the axis of Vzz holds 0.95 electrons, and the two across it 1.06 each on average. These counts move charge from anions to cations, so they compare only between sites with like neighbours, and to about 0.03 electron. In our tests such counts followed large changes of a gradient, but not always those of about 10%.", "At Sc1, Sc2 and Mg, a coarser mesh of k-points may change the gradient by up to a quarter, or by 0.04 × 10²¹ V/m² where it is small.", "Where the asymmetry is near 1, Vzz's sign and axis say little."]}, "run_times": {"this_property": ["r²SCAN single point with electric field gradients, 2 runs (16 atoms, spin-polarised): 86 s (288 k-points) and 2.5 min (600 k-points) on 16 vCPUs (Intel Xeon).", "r²SCAN single point (16 atoms, 288 k-points, spin-polarised): 1.7 min on 16 vCPUs (Intel Xeon).", "Together these used 90 vCPU-minutes."]}}